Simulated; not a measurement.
{"formula": "C28H24Co2N6O12", "space_group": "P-1", "property": "Bader charges", "method": {"name": "r²SCAN+rVV10, with Bader's analysis of the density", "program": "our DFT code", "known_error": "In our tests on over 100 crystals, our DFT code's and VASP's mean charges of an element differed by 0.01 e in the median, and by about 0.3 e at most, in perchlorates, where our DFT code's match a calculation with all the electrons."}, "notes": ["Sites are numbered by element in the order of the structure's list, and are given only where an element's atoms differ by 0.05 e or more.", "A Bader charge is not an oxidation state: in a salt it's usually smaller, and in an alloy it also counts how the atoms share the space.", "Our own script averages the atoms' charges, and gives any maximum of the density on a bond between two like atoms of a non-metal or metalloid to those atoms.", "The remaining notes are on the crystal's structure and ground state.", "Without a U, the gap in r²SCAN+rVV10 of a compound with moments on an open d shell can be several times too narrow.", "r²SCAN+rVV10 can choose the wrong magnetic order, or give one to a crystal that really has none."], "caution": "The crystal's structure or ground state is in some doubt; see the notes after the results.", "structure": {"cell": {"a": 7.69, "b": 7.828, "c": 11.696, "alpha": 101.84, "beta": 96.76, "gamma": 98.39}, "sites": [["N", "2i", 0.0171, 0.3113, 0.1454], ["N", "2i", 0.1542, 0.3189, 0.4549], ["N", "2i", 0.3066, 0.0904, 0.9577], ["H", "2i", 0.0415, 0.1477, 0.8147], ["H", "2i", 0.0622, 0.2749, 0.5035], ["H", "2i", 0.0599, 0.9673, 0.4086], ["H", "2i", 0.2146, 0.714, 0.1201], ["H", "2i", 0.224, 0.6148, 0.904], ["H", "2i", 0.2265, 0.434, 0.5078], ["H", "2i", 0.2595, 0.234, 0.1814], ["H", "2i", 0.29, 0.0241, 0.8708], ["H", "2i", 0.4829, 0.3897, 0.9208], ["H", "2i", 0.4383, 0.1517, 0.6809], ["H", "2i", 0.5254, 0.4519, 0.8081], ["H", "2i", 0.4867, 0.3879, 0.4155], ["Co", "2i", 0.0119, 0.3941, 0.3177], ["C", "2i", 0.034, 0.1944, 0.9076], ["C", "2i", 0.108, 0.7299, 0.0559], ["C", "2i", 0.1143, 0.6735, 0.9363], ["C", "2i", 0.1566, 0.2403, 0.1122], ["C", "2i", 0.169, 0.177, 0.9933], ["C", "2i", 0.1966, 0.0118, 0.3996], ["C", "2i", 0.23, 0.6959, 0.3431], ["C", "2i", 0.2638, 0.1917, 0.4211], ["C", "2i", 0.2776, 0.8109, 0.6587], ["C", "2i", 0.3042, 0.888, 0.3638], ["C", "2i", 0.4369, 0.248, 0.4046], ["C", "2i", 0.4462, 0.0648, 0.031], ["C", "2i", 0.4567, 0.8754, 0.6324], ["C", "2i", 0.4781, 0.9439, 0.3476], ["O", "2i", 0.0688, 0.6556, 0.3614], ["O", "2i", 0.1829, 0.9153, 0.7036], ["O", "2i", 0.2256, 0.6421, 0.6353], ["O", "2i", 0.3181, 0.5787, 0.3083], ["O", "2i", 0.456, 0.4712, 0.8726], ["O", "2i", 0.5122, 0.8657, 0.8641]], "relaxed_in": "r²SCAN+rVV10", "starting_structure": "a measured one from the Crystallography Open Database"}, "values": {"mean_charges_e": {"N": -1.31, "H": 0.28, "Co": 1.32, "C": 0.47, "O": -1.24}, "charges_of_unlike_sites_e": {"N1": -1.35, "N2": -1.23, "N3": -1.34, "H1": 0.12, "H2": 0.46, "H3": 0.09, "H4": 0.07, "H5": 0.15, "H6": 0.46, "H7": 0.15, "H8": 0.51, "H9": 0.57, "H10": 0.09, "H11": 0.62, "H12": 0.09, "C1": -0.01, "C2": -0.02, "C3": 0.49, "C4": 0.56, "C5": 0.41, "C6": -0.02, "C7": 1.67, "C8": 0.34, "C9": 1.69, "C10": -0.02, "C11": -0.01, "C12": 1.53, "C13": 0.02, "C14": -0.01, "O1": -1.25, "O2": -1.27, "O3": -1.25, "O4": -1.27, "O5": -1.2, "O6": -1.2}, "mean_basin_volumes_Å3": {"N": 12.9, "H": 4.5, "Co": 10.9, "C": 8.9, "O": 16.9}}, "ground_state": {"method": "r²SCAN+rVV10", "program": "our DFT code", "energy_above_hull_meV_per_atom": 178, "magnetic_order": "antiferromagnetic", "kind_of_order_is_decided_in_this_method": false}, "notes_on_the_results": {"notes": ["The remaining notes are on the crystal's structure and ground state.", "Started from a learned potential's guess instead, DFT relaxes the crystal into another form, with space group P-1 and 9.15 Å³ per atom, which is 4 meV per atom lower.", "The magnetic order is undecided, since the lowest states are too close to rank with confidence."]}, "run_times": {"this_property": ["Our DFT code, r²SCAN+rVV10 single point with Bader charges (72 atoms, 72 k-points, spin-polarised): 3.9 min on 16 vCPUs (AMD EPYC)."]}}